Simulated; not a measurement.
{"formula": "Ba2NiWO6", "space_group": "Fm-3m", "property": "sound speeds, the Debye temperature, and rough estimates of the thermal conductivity", "method": {"name": "Christoffel's equation for sound, starting from the crystal as relaxed in optB88-vdW", "program": "VASP 6.6.1", "run_in": "optB88-vdW", "by_quantity": ["Debye temperature, longitudinal speed of sound, transverse speed of sound: optB88-vdW, from the elastic constants"], "in_general": "The elastic constants, from strained cells in the ground state's own method, give the speeds and the Debye temperature. Cahill's model gives the conductivity of a glass, and Slack's formula a rough one for the crystal, with no scattering calculated and the anharmonicity guessed from Poisson's ratio. In our test on 51 measured crystals, with r²SCAN's elastic constants, Slack's was typically off by a factor of 2.6, either way. The ground state's own program gives the stresses. Our own scripts fit the elastic constants to them, and apply the published formulas."}, "values": {"longitudinal_sound_speed_of_a_polycrystal_in_km/s": 5.53, "shear_sound_speed_of_a_polycrystal_in_km/s": 3.04, "Debye_mean_of_the_sound_speeds_in_km/s": 3.38, "highest_sound_speed_in_any_direction_in_km/s": 5.75, "lowest_sound_speed_in_any_direction_in_km/s": 2.66, "acoustic_impedance_of_a_polycrystal_in_MRayl": 42.5, "Debye_temperature_from_the_elastic_constants_in_K": 425, "least_lattice_thermal_conductivity_at_300_K_by_Cahill's_model_in_W/(m_K)": 1.01, "lattice_thermal_conductivity_at_300_K_by_Slack's_formula_in_W/(m_K)": 9.0}, "structure": {"cell": {"a": 8.095}, "sites": [["Ba", "8c", 0.25, 0.25, 0.25], ["Ni", "4a", 0, 0, 0], ["W", "4b", 0.5, 0.5, 0.5], ["O", "24e", 0.26, 0, 0]], "relaxed_in": "optB88-vdW", "starting_structure": "a measured one from the Crystallography Open Database"}, "notes_on_the_results": {"notes": ["Sound, from the elastic constants by VASP's optB88-vdW: in a polycrystal 5.53 km/s lengthwise and 3.04 in shear, from a bulk modulus of 140 GPa, a shear modulus of 71.1 GPa and a density of 7.68 g/cm³. Its acoustic impedance is 42.5 MRayl.", "The three waves' speeds in km/s are 5.27, 3.33 and 3.33 along a. Over all directions they range from 2.66 to 5.75.", "Debye temperature: 425 K, from a mean speed of 3.38 km/s, which is over the single crystal's directions and weights the slowest waves most.", "Cahill's model gives 1.01 W/(m K) at 300 K for the conductivity that its lattice would have as a glass, which is roughly the least that it could have.", "Slack's formula gives 9 W/(m K) at 300 K, for 10 atoms in the primitive cell and a Grüneisen parameter of 1.67, which is only guessed from Poisson's ratio, 0.28. No scattering of phonons was calculated."]}, "run_times": {"this_calculation": ["The learned potential PET-OMat, finite-difference Hessian to precondition DFT's relaxation, 5 runs (20 atoms): 10 to 11 s each on 4 vCPUs (Intel Xeon), summing to 52 s.", "VASP, optB88-vdW relaxation in a fixed cell for the elastic constants, 5 runs (20 atoms, 64 k-points, spin-polarised): from 4.5 min (2 steps) to 52 min (3 steps) on 32 vCPUs, summing to 2.2 h.", "Together these used 71 vCPU-hours."]}}